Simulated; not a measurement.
{"formula": "MnCo3N", "space_group": "Pm-3m", "property": "electric field gradients and quadrupole couplings", "method": {"name": "r²SCAN", "program": "dft", "known_error": "In our tests on 74 crystals, none a known magnet or with a U, 83 quadrupole couplings lay typically 10% from the measured ones, but small ones can be far off, and in four salts with nearly degenerate d orbitals Fe's Mössbauer splittings were mostly 1.6 to 3 times too large."}, "notes": ["The gradients are for atoms at rest. Vzz is the tensor's principal value of largest size. A coupling is the size of eQVzz/h, for the isotope's tabulated quadrupole moment Q (Stone, IAEA, INDC(NDS)-0833, 2021).", "The gradients are those of the magnetic state, whose order, uneven filling of the orbitals or slight distortion can give a site a gradient or an asymmetry that the structure's symmetry forbids. Where it makes a site's atoms differ, the largest is given. An NQR line leaves out the hyperfine field of that order, which would split it.", "The remaining notes are on the crystal's structure and ground state.", "r²SCAN can give a metal moments that are too large, or that the real one lacks, and can choose the wrong order.", "r²SCAN puts the magnetic metals Cr, Fe and Co too low in energy beside many of their compounds, so this crystal's energy above the hull may be too high."], "values": {"sites": {"Mn": {"Vzz_1e21_V_per_m2": 0.0}, "Co": {"Vzz_1e21_V_per_m2": 0.62, "asymmetry": 0.0, "Vzz_axis": "along ⟨100⟩ (towards a neighbouring N)", "isotope": "59Co", "quadrupole_coupling_size_MHz": 6.25, "highest_NQR_line_MHz": 1.34}, "N": {"Vzz_1e21_V_per_m2": 0.0}}}, "structure": {"cell": {"a": 3.746}, "sites": [["Mn", "1a", 0, 0, 0], ["Co", "3c", 0, 0.5, 0.5], ["N", "1b", 0.5, 0.5, 0.5]], "relaxed_in": "r²SCAN", "starting_structure": "a calculated one from the Alexandria database"}, "ground_state": {"method": "r²SCAN", "program": "dft", "energy_above_hull_meV_per_atom": 86, "magnetic_order": "ferromagnetic"}, "notes_on_the_results": {"notes": ["Among the atoms of Co, Vzz lies along 3 different directions.", "By Löwdin's projections, Co's d orbitals hold 7.79 electrons, and dxy + dx²−y² − (dxz + dyz)/2 − dz² is +0.39, with z along the axis of Vzz. These counts move charge from anions to cations, so they compare only between sites with like neighbours, and to about 0.03 electron. A positive imbalance makes Vzz more positive, but uneven p orbitals, which aren't counted, often outweigh it."]}, "run_times": {"this_property": ["r²SCAN single point with electric field gradients, 2 runs (5 atoms, spin-polarised): 29 s (3,456 k-points) and 71 s (8,788 k-points) on 4 vCPUs (AMD EPYC).", "r²SCAN single point (5 atoms, 13×13×13 k-mesh, spin-polarised): 27 s on 4 vCPUs (AMD EPYC).", "Together these used 8.5 vCPU-minutes."]}}